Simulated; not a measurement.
{"formula": "Fe2RuPt9", "space_group": "P4/mmm", "property": "Bader charges", "method": {"name": "r²SCAN, with Bader's analysis of the density", "program": "our DFT code", "known_error": "In our tests on over 100 crystals, our DFT code's and VASP's mean charges of an element differed by 0.01 e in the median, and by about 0.3 e at most, in perchlorates, where our DFT code's match a calculation with all the electrons."}, "notes": ["Sites are numbered by element in the order of the structure's list, and are given only where an element's atoms differ by 0.05 e or more.", "A Bader charge is not an oxidation state: in a salt it's usually smaller, and in an alloy it also counts how the atoms share the space.", "Our own script averages the atoms' charges, and gives any maximum of the density on a bond between two like atoms of a non-metal or metalloid to those atoms.", "Electrons between the atoms, as in an electride, count as an atom's unless the density has a maximum there.", "The values leave out spin–orbit coupling.", "The remaining notes are on the crystal's structure and ground state.", "r²SCAN puts the magnetic metals Cr, Fe and Co too low in energy beside many of their compounds, so one that has been made can seem unstable, most of all where that element is among its competing phases.", "The magnetic orders were compared without spin–orbit coupling, which is strong on Ru, and can change which is lowest.", "r²SCAN can give a metal moments that are too large, or that the real one lacks, and can choose the wrong order."], "values": {"mean_charges_e": {"Fe": 1.05, "Ru": 0.57, "Pt": -0.3}, "charges_of_unlike_sites_e": {"Pt1": -0.22, "Pt2": -0.34, "Pt3": -0.33, "Pt4": -0.28}, "mean_basin_volumes_Å3": {"Fe": 9.5, "Ru": 13.3, "Pt": 16.1}}, "structure": {"cell": {"a": 3.903, "c": 11.65}, "sites": [["Fe", "2g", 0, 0, 0.3343], ["Ru", "1a", 0, 0, 0], ["Pt", "1c", 0.5, 0.5, 0], ["Pt", "2e", 0, 0.5, 0.5], ["Pt", "2h", 0.5, 0.5, 0.3354], ["Pt", "4i", 0, 0.5, 0.1705]], "relaxed_in": "r²SCAN", "starting_structure": "a calculated one from the Alexandria database"}, "ground_state": {"method": "r²SCAN", "program": "our DFT code", "energy_above_hull_meV_per_atom": 29, "magnetic_order": "antiferromagnetic"}, "run_times": {"this_property": ["Our DFT code, r²SCAN single point with Bader charges (24 atoms, 294 k-points, spin-polarised): 95 s on 16 vCPUs (AMD EPYC)."]}}